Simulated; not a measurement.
{"formula": "Sc6Co5Ni", "space_group": "Cmmm", "property": "electric field gradients and quadrupole couplings", "method": {"name": "r²SCAN", "program": "our DFT code", "known_error": "In our tests on 74 crystals, none a known magnet or with a U, 83 quadrupole couplings lay typically 10% from the measured ones, but small ones can be far off, and in four salts with nearly degenerate d orbitals Fe's Mössbauer splittings were mostly 1.6 to 3 times too large."}, "notes": ["The gradients are for atoms at rest. Vzz is the tensor's principal value of largest size. A coupling is the size of eQVzz/h, for the isotope's tabulated quadrupole moment Q (Stone, IAEA, INDC(NDS)-0833, 2021). A site's number counts its element's sites in the structure's order.", "The gradient at Ni is less sure than the known error says. In our repeats of gradients over 0.3 × 10²¹ V/m² that passed our other checks, our DFT code's and VASP's sizes differed by over a quarter at 17 of 48 sites of Ni and 12 of 44 of Ir, against 4% of all others.", "The gradients are those of the magnetic state, whose order, uneven filling of the orbitals or slight distortion can give a site a gradient or an asymmetry that the structure's symmetry forbids. Where it makes a site's atoms differ, the largest is given. An NQR line leaves out the hyperfine field of that order, which would split it.", "The remaining notes are on the crystal's structure and ground state.", "r²SCAN can give a metal moments that are too large, or that the real one lacks, and can choose the wrong order."], "caution": "Some of these results are doubtful; see the notes after them.", "values": {"sites": {"Sc1": {"Vzz_1e21_V_per_m2": 0.25, "asymmetry": 0.9, "Vzz_axis": "along a", "isotope": "45Sc", "quadrupole_coupling_size_MHz": 1.31, "highest_NQR_line_MHz": 0.256}, "Sc2": {"Vzz_1e21_V_per_m2": -0.15, "asymmetry": 0.6, "Vzz_axis": "along a", "isotope": "45Sc", "quadrupole_coupling_size_MHz": 0.784, "highest_NQR_line_MHz": 0.162}, "Co1": {"Vzz_1e21_V_per_m2": 2.29, "asymmetry": 0.09, "isotope": "59Co", "quadrupole_coupling_size_MHz": 23.3, "highest_NQR_line_MHz": 4.99}, "Co2": {"Vzz_1e21_V_per_m2": null}, "Co3": {"Vzz_1e21_V_per_m2": -1.16, "asymmetry": 0.29, "isotope": "59Co", "quadrupole_coupling_size_MHz": 11.8, "highest_NQR_line_MHz": 2.5}, "Ni": {"Vzz_1e21_V_per_m2": 0.54, "asymmetry": 0.78, "isotope": "61Ni", "quadrupole_coupling_size_MHz": 2.12, "highest_NQR_line_MHz": 1.16}}}, "structure": {"cell": {"a": 4.451, "b": 13.348, "c": 6.29}, "sites": [["Sc", "4k", 0, 0, 0.2465], ["Sc", "8n", 0, 0.3318, 0.2483], ["Co", "2b", 0.5, 0, 0], ["Co", "4i", 0, 0.166, 0], ["Co", "4j", 0, 0.1662, 0.5], ["Ni", "2c", 0.5, 0, 0.5]], "relaxed_in": "r²SCAN", "starting_structure": "a calculated one from the Alexandria database"}, "ground_state": {"method": "r²SCAN", "program": "our DFT code", "energy_above_hull_meV_per_atom": 0, "magnetic_order": "ferromagnetic"}, "notes_on_the_results": {"notes": ["In 10²¹ V/m², Vzz comes out as +0.22 (asymmetry 0.91) at Co2. That isn't given as a value, since it changes much with the k-points.", "At Sc1, a coarser mesh of k-points changes the gradient by 7%.", "At Sc2, a coarser mesh of k-points changes the gradient by 6%.", "At Co1, Co3 and Ni, a coarser mesh of k-points may change the gradient by up to a quarter, or by 0.04 × 10²¹ V/m² where it is small.", "Where the asymmetry is near 1, Vzz's sign and axis say little."]}, "run_times": {"this_property": ["Our DFT code, r²SCAN single point with electric field gradients, 2 runs (12 atoms, spin-polarised): 59 s (480 k-points) and 96 s (1,050 k-points) on 16 vCPUs (AMD EPYC)."]}}